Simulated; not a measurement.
{"what": "The least recoil energy that knocks MoH off a surface, as in sputtering and in the ion step of plasma atomic layer etching", "surface": "bare Mo(110), then modified (added H: 3 in the cell, or 3.6 per nm²)", "kick": "It's given to the group MoH, led by its Mo, with ligands that it shared with its neighbours, along the outward normal.", "series": "Other records change the material, its ending, the modifier, its coverage, the kicked atoms or the angle.", "method": "Born–Oppenheimer molecular dynamics in plane-wave PAW DFT, with r²SCAN in VASP, a cutoff of 400 eV and no dipole correction. It has a shifted 2×2 mesh, Gaussian smearing of 0.2 eV, whose free energy it follows, and the PAW files H and Mo.", "search": "The kicked atoms are given one common velocity, and the rest start still, at 0 K. Velocity Verlet moves them on VASP's forces, with no thermostat and a time step that keeps each move under about 0.1 Å. As bonds stretch, the electrons are solved again from spin-polarised starts, and a lower state is taken. A trial near the threshold then goes back to about where that state became the lower. The energy that it still gains is added to the outward motion of the kicked atoms and their ligands. A trial ends once the leading atom has turned back, or has come clear, with whatever it carries, by 2.5 Å more than the covalent radii's sum and at least 4 Å, or by 0.8 Å less once it's over the whole slab and pulled by under 0.2 eV/Å. One that does neither in 1.6 ps or 700 steps, or that nears the slab's next image, counts as not leaving. One that is clear counts as leaving if it has energy to spare. That is its kinetic energy along the normal, less the binding that remains and the numerical drift of the total energy, of which a hot molecule, or one with atoms that weren't kicked, is charged only its rise's share. The binding comes from the slab and the fragment calculated apart, each neutral and as it stands. Kicks are tried until one that takes it off and one that doesn't lie within 6%. That assumes that a stronger kick never does less, which can fail where the atom runs into others or can take them with it. Where that seemed likely, a weaker kick was tried too.", "limits": "This is one site and one direction, and counts only the first flight. What leaves is taken to be neutral, and the electrons stay in their lowest state that was found. Their total spin is free to change, which a real flight may be too quick for, and would then cost more. There are no vibrations, which would spread the threshold, and no spin–orbit coupling, which would lower it for a heavy open-shell atom. It isn't the ion energy at which sputtering begins, since an ion passes on only part of its energy, and that has to be turned outwards.", "check_against_measurements": "Three thresholds in r²SCAN were checked against electron-beam damage. A threshold's largest part is the energy to free an atom, which was checked by 24 elements' cohesive energies, without zero-point or spin–orbit terms. In r²SCAN those are a mean of 0.36 eV (6%) off, and the differences between elements 0.51 eV (25%), of which 94% have the right sign. The three thresholds meet the marks that were set beforehand, but those differences miss theirs, of 20%, so a comparison between elemental solids is rough. Mo's own cohesive energy is 5.70 eV, 16.5% under the measured one (Kittel, 2005). Its bonds to other elements weren't checked.", "slab": "Mo₆₀H₃, over 84 Å². The slab was cut from the bulk crystal, with 5 atomic layers. The lowest 2 are held at the bulk's places. The modified layer is the lowest, in r²SCAN+rVV10 in our DFT code, of those that learned potentials proposed after 7,003 trial structures. A plasma leaves a layer that is less ordered, and often thicker. Its lattice is r²SCAN+rVV10's, from our DFT code. Its free atoms were relaxed in r²SCAN in VASP, to a largest force of 0.03 eV/Å.", "threshold_in_r²SCAN": {"eV": 7.8, "between_eV": [7.593, 8.011], "found": "as the middle of those two kicks, to within 2.7%", "the_Mo_leaves_just_above_it_as": "Mo"}, "the_kicked_atoms": {"about": "In r²SCAN, before the kick. Bonds are judged by distance, up to 1.25 times the covalent radii's sum, but none is counted between a compound's cations, and only one for an H on a non-metal. Bader's charges scatter by about 0.1 e between like atoms.", "kicked_mass_Da": 97.0, "depth_of_the_Mo_under_the_highest_atom_Å": 1.07, "bonds_to_the_rest_Å": {"Mo–Mo": [2.66, 2.66, 2.67, 2.72, 2.73, 2.77, 3.06, 3.1, 3.11, 3.17], "H–Mo": [1.95, 2.02]}, "bonds_within_the_group_Å": {"Mo–H": [2.02]}, "Bader_charges_e": {"the_kicked_Mo": 0.08, "the_whole_group": -0.37, "mean_of_the_atoms_that_hold_it": {"Mo": 0.05}}}, "frozen_removal_energy": {"about": "The energy to take the kicked atoms far away with every atom frozen, theirs and the slab's, as single points on the r²SCAN structure. The slab and the free atoms are each neutral, and each the lowest that a few starting spins led to. The other methods start from r²SCAN's electronic states, and only rVV10 has long-range dispersion. Nothing relaxes, so it's more than a desorption energy.", "eV": {"r²SCAN": 8.6, "r²SCAN+rVV10": 9.03, "PBEsol": 10.09, "RPBE": 7.99}, "the_methods": "agree that it costs energy", "spread_eV": 2.1, "spread_%_of_r²SCAN's": 24.4, "moments_in_r²SCAN_μB": {"free MoH": 5, "the slab that is left": 0.0}}, "trials_in_r²SCAN": [{"kick_eV": 7.593, "outcome": "the Mo turned back", "kicked_atoms_that_the_Mo_left_behind": ["H"], "after_fs": 420, "steps_calculated": 192, "highest_rise_of_the_group's_centre_Å": 4.14, "gained_by_changes_of_spin_state_eV": 0.01, "drift_of_the_total_energy_%_of_the_kick": 0.1}, {"kick_eV": 8.011, "outcome": "Mo leaves", "kicked_atoms_that_the_Mo_left_behind": ["H"], "after_fs": 255, "steps_calculated": 117, "highest_rise_of_the_group's_centre_Å": 4.61, "kinetic_energy_along_the_normal_eV": 0.29, "binding_that_remains_eV": 0.15, "spare_eV": 0.12, "gained_by_changes_of_spin_state_eV": 0.01, "drift_of_the_total_energy_%_of_the_kick": 0.2}, {"kick_eV": 12.35, "outcome": "Mo leaves", "kicked_atoms_that_the_Mo_left_behind": ["H"], "after_fs": 126, "steps_calculated": 65, "highest_rise_of_the_group's_centre_Å": 4.74, "kinetic_energy_along_the_normal_eV": 4.7, "binding_that_remains_eV": 0.15, "spare_eV": 4.54, "gained_by_changes_of_spin_state_eV": 0.02, "drift_of_the_total_energy_%_of_the_kick": 0.2}], "the_slowest_flight_that_left": {"about": "In r²SCAN, after the kick of 8.011 eV. The rise, the kinetic energy and the pull are along the normal, for the centre of mass of the kicked atoms with any ligands that hung on them, less any that have broken away. Their moment is that within the PAW spheres, which hold only part of it.", "columns": ["fs", "rise_Å", "kinetic_energy_eV", "the_cell's_potential_energy_eV", "pull_back_eV_per_Å", "moment_μB"], "rows": [[13.99, 0.54, 6.94, 0.95, 2.93, 0.0], [27.19, 1.01, 5.76, 2.12, 2.24, 2.17], [42.59, 1.5, 4.52, 3.29, 2.63, 3.08], [62.39, 2.05, 3.25, 4.58, 2.36, 3.76], [82.19, 2.51, 2.25, 5.58, 1.73, 4.13], [108.59, 3.01, 1.35, 6.51, 1.2, 4.33], [143.49, 3.51, 0.8, 7.01, 0.65, 4.46], [189.5, 4.01, 0.44, 7.22, 0.12, 4.53], [242.23, 4.5, 0.31, 7.44, 0.22, 4.55]], "hardest_pull_eV_per_Å": 2.93, "at_a_rise_of_Å": 0.54, "as_Mo_comes_clear": {"angle_from_the_normal_deg": 10, "kinetic_energy_of_its_sideways_motion_eV": 0.01, "kinetic_energy_of_the_slab_eV": 0.25, "largest_move_of_an_atom_of_the_slab_Å": 0.17}}, "tests_of_the_method": {"The frozen removal energy in r²SCAN on a shifted 4×4 mesh": {"eV": 8.61, "difference_eV": 0.01, "difference_%": 0.1}, "The frozen removal energy in r²SCAN with harder or semicore PAW files at 600 eV": {"eV": 8.46, "difference_eV": -0.14, "difference_%": -1.7}}, "structure": {"about": "In Å, with atoms counted from 0.", "cell": [[10.428, 0.0, 0.0], [-3.792, 8.044, 0.0], [0.0, 0.0, 23.9]], "symbols": ["Mo", "Mo", "Mo", "Mo", "Mo", "Mo", "Mo", "Mo", "Mo", "Mo", "Mo", "Mo", "Mo", "Mo", "Mo", "Mo", "Mo", "Mo", "Mo", "Mo", "Mo", "Mo", "Mo", "Mo", "Mo", "Mo", "Mo", "Mo", "Mo", "Mo", "Mo", "Mo", "Mo", "Mo", "Mo", "Mo", "H", "Mo", "Mo", "Mo", "Mo", "Mo", "Mo", "Mo", "Mo", "Mo", "Mo", "Mo", "Mo", "H", "Mo", "Mo", "Mo", "Mo", "Mo", "Mo", "Mo", "Mo", "Mo", "Mo", "Mo", "Mo", "H"], "positions": [[-0.474, 4.692, 2.0], [0.0, 7.373, 2.0], [1.422, 0.67, 2.0], [1.896, 3.352, 2.0], [2.37, 6.033, 2.0], [4.266, 2.011, 2.0], [4.74, 4.692, 2.0], [5.214, 7.373, 2.0], [6.636, 0.67, 2.0], [7.11, 3.352, 2.0], [-2.844, 6.033, 2.0], [-0.948, 2.011, 2.0], [0.948, 5.362, 4.223], [5.214, 0.0, 4.223], [2.844, 1.341, 4.223], [3.318, 4.022, 4.223], [3.792, 6.703, 4.223], [5.688, 2.681, 4.223], [6.162, 5.362, 4.223], [0.0, 0.0, 4.223], [8.058, 1.341, 4.223], [-1.896, 4.022, 4.223], [-1.422, 6.703, 4.223], [0.474, 2.681, 4.223], [2.369, 6.034, 6.445], [6.638, 0.67, 6.449], [4.266, 2.01, 6.444], [4.739, 4.692, 6.449], [3.794, 6.701, 8.696], [8.064, 1.333, 8.671], [5.684, 2.678, 8.695], [6.163, 5.363, 8.689], [5.201, 7.398, 10.822], [-0.95, 1.983, 10.827], [7.116, 3.326, 10.786], [-2.819, 6.018, 10.828], [-4.533, 5.925, 11.901], [7.109, 3.352, 6.445], [11.378, -2.011, 6.449], [9.005, -0.671, 6.444], [9.479, 2.011, 6.449], [8.534, 4.02, 8.696], [12.804, -1.348, 8.671], [10.424, -0.003, 8.695], [10.903, 2.682, 8.689], [9.941, 4.717, 10.822], [3.789, -0.698, 10.827], [11.856, 0.645, 10.786], [1.921, 3.337, 10.828], [0.206, 3.244, 11.901], [8.057, 8.715, 6.445], [12.326, 3.352, 6.449], [9.953, 4.692, 6.444], [10.427, 7.373, 6.449], [9.482, 9.382, 8.696], [13.752, 4.015, 8.671], [11.372, 5.359, 8.695], [11.851, 8.045, 8.689], [10.889, 10.08, 10.822], [4.737, 4.664, 10.827], [12.804, 6.008, 10.786], [2.868, 8.7, 10.828], [1.154, 8.607, 11.901]], "held_atoms": [0, 1, 2, 3, 4, 5, 6, 7, 8, 9, 10, 11, 12, 13, 14, 15, 16, 17, 18, 19, 20, 21, 22, 23], "kicked_atoms": [33, 49], "direction_of_the_kick": [0, 0, 1], "moves_of_over_0.2_Å_by_the_end_of_the_trial_at_8.011_eV": {"Mo 33": [-0.17, 0.0, 4.61]}}, "run_times": ["r²SCAN relaxation in VASP (63 atoms): 583 s on 32 vCPUs (Intel Xeon).", "single point in VASP (r²SCAN), 8 runs (61 to 63 atoms): 323 to 1,190 s each on 32 vCPUs (AMD EPYC, Intel Xeon).", "single points of a free atom or molecule in VASP, in several spin states (r²SCAN), 3 runs (1 to 2 atoms): 169 to 691 s each on 16 vCPUs (AMD EPYC, Intel Xeon).", "a leg of a r²SCAN trajectory in VASP, 10 runs (63 atoms): 1,813 to 5,163 s each on 32 vCPUs (AMD EPYC, Intel Xeon).", "single points in VASP (r²SCAN, r²SCAN+rVV10, PBEsol, RPBE), 2 runs (61 to 63 atoms): 219 to 344 s each on 32 vCPUs (AMD EPYC, Intel Xeon).", "single points of a free atom or molecule in VASP, in several spin states (r²SCAN, r²SCAN+rVV10, PBEsol, RPBE) (2 atoms): 240 s on 16 vCPUs (AMD EPYC).", "r²SCAN single point in VASP, with Bader's charges by critic2 (63 atoms): 117 s on 32 vCPUs (AMD EPYC)."]}